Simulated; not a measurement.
{"formula": "Pt2AuZn8", "space_group": "Immm", "property": "Bader charges", "method": {"name": "r²SCAN, with Bader's analysis of the density", "program": "our DFT code", "known_error": "In our tests on over 100 crystals, our DFT code's and VASP's mean charges of an element differed by 0.01 e in the median, and by about 0.3 e at most, in perchlorates, where our DFT code's match a calculation with all the electrons."}, "notes": ["Sites are numbered by element in the order of the structure's list, and are given only where an element's atoms differ by 0.05 e or more.", "A Bader charge is not an oxidation state: in a salt it's usually smaller, and in an alloy it also counts how the atoms share the space.", "Our own script averages the atoms' charges, and gives any maximum of the density on a bond between two like atoms of a non-metal or metalloid to those atoms.", "Electrons between the atoms, as in an electride, count as an atom's unless the density has a maximum there.", "The values leave out spin–orbit coupling."], "values": {"mean_charges_e": {"Pt": -1.18, "Au": -0.93, "Zn": 0.41}, "charges_of_unlike_sites_e": {"Zn1": 0.33, "Zn2": 0.46, "Zn3": 0.43}, "mean_basin_volumes_Å3": {"Pt": 21.1, "Au": 21.1, "Zn": 12.7}}, "structure": {"cell": {"a": 4.074, "b": 7.086, "c": 11.428}, "sites": [["Pt", "4i", 0, 0, 0.3031], ["Au", "2a", 0, 0, 0], ["Zn", "4h", 0, 0.1898, 0.5], ["Zn", "4j", 0.5, 0, 0.1521], ["Zn", "8l", 0, 0.2846, 0.1537]], "relaxed_in": "r²SCAN", "starting_structure": "a calculated one from the Alexandria database"}, "ground_state": {"method": "r²SCAN", "program": "our DFT code", "energy_above_hull_meV_per_atom": 32, "magnetic_order": "none"}, "run_times": {"this_property": ["Our DFT code, r²SCAN single point with Bader charges (11 atoms, 540 k-points): 35 s on 4 vCPUs (AMD EPYC)."]}}